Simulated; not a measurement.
{"series": "on amorphous SiO₂ with 4.1 OH per nm²: HfL₄ binds at O–H and loses L as HL", "what_changes": "the ligand L", "about": "These values are gathered from the members' own records, and the series may have further members that aren't given here. A pair of members is compared in the methods that have both. The methods disagree on it if two put it in opposite orders, each by more than any stated margin, and it's otherwise too close to tell if one is within that margin. Signs are counted likewise. A percentage is null where the mean size is within the margin. Agreement between methods doesn't show that they're right.", "quantities": [{"quantity": "the barrier from the lowest earlier minimum on the surface to the saddle, in eV", "methods_and_checks": ["Plane-wave PAW DFT on slabs in the DFT code, with no zero-point terms. A learned potential proposed the structures, r²SCAN+rVV10 converged them, and any other method is a single point on those. This sort of step missed our check against measurements. Against 4 measured apparent activation energies, of silanes with silica's OH and of water with Al–CH₃, with zero-point terms added, r²SCAN+rVV10 was off by 0.27 eV on average (31% of their mean size), and too low in 2. On the same structures the error was 0.26 eV (30%) in HSE06-D3(BJ), 0.28 eV (33%) in rev-vdW-DF2, 0.48 eV (56%) in RPBE. Of 5 differences over 0.3 eV between those cases, r²SCAN+rVV10 had the right sign in 3, and was off by 0.45 eV (55%) on average. One reference was measured in supercritical CO₂, and one is our slope through two measured rates. No barrier of a metal precursor, or on a nitride, was checked. As a rough test of energies, one molecule's ligand exchanges in r²SCAN+rVV10 released this share of a whole cycle's measured heat, which includes the film's condensation: 72% for Al₂O₃. RPBE has no dispersion term, so can put a state that dispersion binds, as it does a large adsorbed molecule, far too high. The methods' agreement is therefore also counted without it."], "members": [{"member": "Cl", "note": "It lies at whichever site of one amorphous patch its own search chose, so a difference from another member can be that of their sites.", "r²SCAN+rVV10": 0.58, "HSE06-D3(BJ)": 0.74, "rev-vdW-DF2": 0.58, "RPBE": 0.56, "ωB97M-V": 0.71}, {"member": "NEtMe", "note": "Its own record lists a doubt. Its largest rise ends at a product far above its lowest. It lies at whichever site of one amorphous patch its own search chose, so a difference from another member can be that of their sites.", "r²SCAN+rVV10": 0.04, "HSE06-D3(BJ)": 0.06, "rev-vdW-DF2": 0.03, "RPBE": 0.08, "ωB97M-V": 0.11}], "agreement": {"margin": 0.03, "all methods but RPBE": {"on_each_member's_sign": {"agree": 1, "disagree": 0, "too_close_to_tell": 1}, "on_each_pair's_order": {"agree": 1, "disagree": 0}}, "all methods": {"on_each_member's_sign": {"agree": 1, "disagree": 0, "too_close_to_tell": 1}, "on_each_pair's_order": {"agree": 1, "disagree": 0}}, "HSE06-D3(BJ) against r²SCAN+rVV10": {"on_each_member's_sign": {"agree": 2, "disagree": 0}, "on_each_pair's_order": {"agree": 1, "disagree": 0}, "mean_difference": 0.09, "mean_absolute_difference_as_percent_of_the_mean_size": 29.0, "mean_absolute_difference_in_changes_between_members_as_percent_of_their_mean_size": 25.9}, "rev-vdW-DF2 against r²SCAN+rVV10": {"on_each_member's_sign": {"agree": 1, "disagree": 0, "too_close_to_tell": 1}, "on_each_pair's_order": {"agree": 1, "disagree": 0}, "mean_difference": -0.005, "mean_absolute_difference_as_percent_of_the_mean_size": 1.6, "mean_absolute_difference_in_changes_between_members_as_percent_of_their_mean_size": 1.9}, "ωB97M-V against r²SCAN+rVV10": {"on_each_member's_sign": {"agree": 2, "disagree": 0}, "on_each_pair's_order": {"agree": 1, "disagree": 0}, "mean_difference": 0.1, "mean_absolute_difference_as_percent_of_the_mean_size": 32.3, "mean_absolute_difference_in_changes_between_members_as_percent_of_their_mean_size": 11.1}, "RPBE against r²SCAN+rVV10": {"on_each_member's_sign": {"agree": 2, "disagree": 0}, "on_each_pair's_order": {"agree": 1, "disagree": 0}, "mean_difference": 0.01, "mean_absolute_difference_as_percent_of_the_mean_size": 9.7, "mean_absolute_difference_in_changes_between_members_as_percent_of_their_mean_size": 11.1}}}, {"quantity": "the largest rise on the whole way from the reactants to the products, any desorption included, in eV", "methods_and_checks": ["Plane-wave PAW DFT on slabs in the DFT code, with no zero-point terms. A learned potential proposed the structures, r²SCAN+rVV10 converged them, and any other method is a single point on those. This sort of step missed our check against measurements. Against 4 measured apparent activation energies, of silanes with silica's OH and of water with Al–CH₃, with zero-point terms added, r²SCAN+rVV10 was off by 0.27 eV on average (31% of their mean size), and too low in 2. On the same structures the error was 0.26 eV (30%) in HSE06-D3(BJ), 0.28 eV (33%) in rev-vdW-DF2, 0.48 eV (56%) in RPBE. Of 5 differences over 0.3 eV between those cases, r²SCAN+rVV10 had the right sign in 3, and was off by 0.45 eV (55%) on average. One reference was measured in supercritical CO₂, and one is our slope through two measured rates. No barrier of a metal precursor, or on a nitride, was checked. As a rough test of energies, one molecule's ligand exchanges in r²SCAN+rVV10 released this share of a whole cycle's measured heat, which includes the film's condensation: 72% for Al₂O₃. RPBE has no dispersion term, so can put a state that dispersion binds, as it does a large adsorbed molecule, far too high. The methods' agreement is therefore also counted without it."], "members": [{"member": "Cl", "note": "It lies at whichever site of one amorphous patch its own search chose, so a difference from another member can be that of their sites.", "r²SCAN+rVV10": 0.68, "HSE06-D3(BJ)": 0.76, "rev-vdW-DF2": 0.61, "RPBE": 0.63, "ωB97M-V": 0.71}, {"member": "NEtMe", "note": "Its own record lists a doubt. Its largest rise ends at a product far above its lowest. It lies at whichever site of one amorphous patch its own search chose, so a difference from another member can be that of their sites.", "r²SCAN+rVV10": 0.37, "HSE06-D3(BJ)": 0.28, "rev-vdW-DF2": 0.26, "RPBE": 0.94, "ωB97M-V": 0.42}], "agreement": {"margin": 0.03, "all methods but RPBE": {"on_each_member's_sign": {"agree": 2, "disagree": 0}, "on_each_pair's_order": {"agree": 1, "disagree": 0}}, "all methods": {"on_each_member's_sign": {"agree": 2, "disagree": 0}, "on_each_pair's_order": {"agree": 0, "disagree": 1}}, "HSE06-D3(BJ) against r²SCAN+rVV10": {"on_each_member's_sign": {"agree": 2, "disagree": 0}, "on_each_pair's_order": {"agree": 1, "disagree": 0}, "mean_difference": -0.005, "mean_absolute_difference_as_percent_of_the_mean_size": 16.2, "mean_absolute_difference_in_changes_between_members_as_percent_of_their_mean_size": 54.8}, "rev-vdW-DF2 against r²SCAN+rVV10": {"on_each_member's_sign": {"agree": 2, "disagree": 0}, "on_each_pair's_order": {"agree": 1, "disagree": 0}, "mean_difference": -0.09, "mean_absolute_difference_as_percent_of_the_mean_size": 17.1, "mean_absolute_difference_in_changes_between_members_as_percent_of_their_mean_size": 12.9}, "ωB97M-V against r²SCAN+rVV10": {"on_each_member's_sign": {"agree": 2, "disagree": 0}, "on_each_pair's_order": {"agree": 1, "disagree": 0}, "mean_difference": 0.04, "mean_absolute_difference_as_percent_of_the_mean_size": 7.6, "mean_absolute_difference_in_changes_between_members_as_percent_of_their_mean_size": 6.5}, "RPBE against r²SCAN+rVV10": {"on_each_member's_sign": {"agree": 2, "disagree": 0}, "on_each_pair's_order": {"agree": 0, "disagree": 1}, "mean_difference": 0.26, "mean_absolute_difference_as_percent_of_the_mean_size": 59.0, "mean_absolute_difference_in_changes_between_members_as_percent_of_their_mean_size": 200.0}}}, {"quantity": "the saddle's energy from the gas, in eV", "methods_and_checks": ["Plane-wave PAW DFT on slabs in the DFT code, with no zero-point terms. A learned potential proposed the structures, r²SCAN+rVV10 converged them, and any other method is a single point on those. This sort of step missed our check against measurements. Against 4 measured apparent activation energies, of silanes with silica's OH and of water with Al–CH₃, with zero-point terms added, r²SCAN+rVV10 was off by 0.27 eV on average (31% of their mean size), and too low in 2. On the same structures the error was 0.26 eV (30%) in HSE06-D3(BJ), 0.28 eV (33%) in rev-vdW-DF2, 0.48 eV (56%) in RPBE. Of 5 differences over 0.3 eV between those cases, r²SCAN+rVV10 had the right sign in 3, and was off by 0.45 eV (55%) on average. One reference was measured in supercritical CO₂, and one is our slope through two measured rates. No barrier of a metal precursor, or on a nitride, was checked. As a rough test of energies, one molecule's ligand exchanges in r²SCAN+rVV10 released this share of a whole cycle's measured heat, which includes the film's condensation: 72% for Al₂O₃. RPBE has no dispersion term, so can put a state that dispersion binds, as it does a large adsorbed molecule, far too high. The methods' agreement is therefore also counted without it."], "members": [{"member": "Cl", "note": "It lies at whichever site of one amorphous patch its own search chose, so a difference from another member can be that of their sites.", "r²SCAN+rVV10": -0.67, "HSE06-D3(BJ)": -0.61, "rev-vdW-DF2": -0.44, "RPBE": 0.63, "ωB97M-V": -0.61}, {"member": "NEtMe", "note": "Its own record lists a doubt. Its largest rise ends at a product far above its lowest. It lies at whichever site of one amorphous patch its own search chose, so a difference from another member can be that of their sites.", "r²SCAN+rVV10": -1.67, "HSE06-D3(BJ)": -1.65, "rev-vdW-DF2": -1.49, "RPBE": 0.94, "ωB97M-V": -1.67}], "agreement": {"margin": 0.03, "all methods but RPBE": {"on_each_member's_sign": {"agree": 2, "disagree": 0}, "on_each_pair's_order": {"agree": 1, "disagree": 0}}, "all methods": {"on_each_member's_sign": {"agree": 0, "disagree": 2}, "on_each_pair's_order": {"agree": 0, "disagree": 1}}, "HSE06-D3(BJ) against r²SCAN+rVV10": {"on_each_member's_sign": {"agree": 2, "disagree": 0}, "on_each_pair's_order": {"agree": 1, "disagree": 0}, "mean_difference": 0.04, "mean_absolute_difference_as_percent_of_the_mean_size": 3.4, "mean_absolute_difference_in_changes_between_members_as_percent_of_their_mean_size": 4.0}, "rev-vdW-DF2 against r²SCAN+rVV10": {"on_each_member's_sign": {"agree": 2, "disagree": 0}, "on_each_pair's_order": {"agree": 1, "disagree": 0}, "mean_difference": 0.205, "mean_absolute_difference_as_percent_of_the_mean_size": 17.5, "mean_absolute_difference_in_changes_between_members_as_percent_of_their_mean_size": 5.0}, "ωB97M-V against r²SCAN+rVV10": {"on_each_member's_sign": {"agree": 2, "disagree": 0}, "on_each_pair's_order": {"agree": 1, "disagree": 0}, "mean_difference": 0.03, "mean_absolute_difference_as_percent_of_the_mean_size": 2.6, "mean_absolute_difference_in_changes_between_members_as_percent_of_their_mean_size": 6.0}, "RPBE against r²SCAN+rVV10": {"on_each_member's_sign": {"agree": 0, "disagree": 2}, "on_each_pair's_order": {"agree": 0, "disagree": 1}, "mean_difference": 1.96, "mean_absolute_difference_as_percent_of_the_mean_size": 167.1, "mean_absolute_difference_in_changes_between_members_as_percent_of_their_mean_size": 131.0}}}, {"quantity": "the adsorption energy, in eV", "methods_and_checks": ["Plane-wave PAW DFT on slabs in the DFT code, with no zero-point terms. A learned potential proposed the structures, r²SCAN+rVV10 converged them, and any other method is a single point on those. This sort of step missed our check against measurements. Against 4 measured apparent activation energies, of silanes with silica's OH and of water with Al–CH₃, with zero-point terms added, r²SCAN+rVV10 was off by 0.27 eV on average (31% of their mean size), and too low in 2. On the same structures the error was 0.26 eV (30%) in HSE06-D3(BJ), 0.28 eV (33%) in rev-vdW-DF2, 0.48 eV (56%) in RPBE. Of 5 differences over 0.3 eV between those cases, r²SCAN+rVV10 had the right sign in 3, and was off by 0.45 eV (55%) on average. One reference was measured in supercritical CO₂, and one is our slope through two measured rates. No barrier of a metal precursor, or on a nitride, was checked. As a rough test of energies, one molecule's ligand exchanges in r²SCAN+rVV10 released this share of a whole cycle's measured heat, which includes the film's condensation: 72% for Al₂O₃. RPBE has no dispersion term, so can put a state that dispersion binds, as it does a large adsorbed molecule, far too high. The methods' agreement is therefore also counted without it."], "members": [{"member": "Cl", "note": "It lies at whichever site of one amorphous patch its own search chose, so a difference from another member can be that of their sites.", "r²SCAN+rVV10": -1.25, "HSE06-D3(BJ)": -1.34, "rev-vdW-DF2": -1.02, "RPBE": 0.07, "ωB97M-V": -1.32}, {"member": "NEtMe", "note": "Its own record lists a doubt. Its largest rise ends at a product far above its lowest. It lies at whichever site of one amorphous patch its own search chose, so a difference from another member can be that of their sites.", "r²SCAN+rVV10": -1.71, "HSE06-D3(BJ)": -1.72, "rev-vdW-DF2": -1.52, "RPBE": 0.87, "ωB97M-V": -1.78}], "agreement": {"margin": 0.03, "all methods but RPBE": {"on_each_member's_sign": {"agree": 2, "disagree": 0}, "on_each_pair's_order": {"agree": 1, "disagree": 0}}, "all methods": {"on_each_member's_sign": {"agree": 0, "disagree": 2}, "on_each_pair's_order": {"agree": 0, "disagree": 1}}, "HSE06-D3(BJ) against r²SCAN+rVV10": {"on_each_member's_sign": {"agree": 2, "disagree": 0}, "on_each_pair's_order": {"agree": 1, "disagree": 0}, "mean_difference": -0.05, "mean_absolute_difference_as_percent_of_the_mean_size": 3.4, "mean_absolute_difference_in_changes_between_members_as_percent_of_their_mean_size": 17.4}, "rev-vdW-DF2 against r²SCAN+rVV10": {"on_each_member's_sign": {"agree": 2, "disagree": 0}, "on_each_pair's_order": {"agree": 1, "disagree": 0}, "mean_difference": 0.21, "mean_absolute_difference_as_percent_of_the_mean_size": 14.2, "mean_absolute_difference_in_changes_between_members_as_percent_of_their_mean_size": 8.7}, "ωB97M-V against r²SCAN+rVV10": {"on_each_member's_sign": {"agree": 2, "disagree": 0}, "on_each_pair's_order": {"agree": 1, "disagree": 0}, "mean_difference": -0.07, "mean_absolute_difference_as_percent_of_the_mean_size": 4.7, "mean_absolute_difference_in_changes_between_members_as_percent_of_their_mean_size": 0.0}, "RPBE against r²SCAN+rVV10": {"on_each_member's_sign": {"agree": 0, "disagree": 2}, "on_each_pair's_order": {"agree": 0, "disagree": 1}, "mean_difference": 1.95, "mean_absolute_difference_as_percent_of_the_mean_size": 131.8, "mean_absolute_difference_in_changes_between_members_as_percent_of_their_mean_size": 273.9}}}, {"quantity": "the reaction energy, in eV", "methods_and_checks": ["Plane-wave PAW DFT on slabs in the DFT code, with no zero-point terms. A learned potential proposed the structures, r²SCAN+rVV10 converged them, and any other method is a single point on those. This sort of step missed our check against measurements. Against 4 measured apparent activation energies, of silanes with silica's OH and of water with Al–CH₃, with zero-point terms added, r²SCAN+rVV10 was off by 0.27 eV on average (31% of their mean size), and too low in 2. On the same structures the error was 0.26 eV (30%) in HSE06-D3(BJ), 0.28 eV (33%) in rev-vdW-DF2, 0.48 eV (56%) in RPBE. Of 5 differences over 0.3 eV between those cases, r²SCAN+rVV10 had the right sign in 3, and was off by 0.45 eV (55%) on average. One reference was measured in supercritical CO₂, and one is our slope through two measured rates. No barrier of a metal precursor, or on a nitride, was checked. As a rough test of energies, one molecule's ligand exchanges in r²SCAN+rVV10 released this share of a whole cycle's measured heat, which includes the film's condensation: 72% for Al₂O₃. RPBE has no dispersion term, so can put a state that dispersion binds, as it does a large adsorbed molecule, far too high. The methods' agreement is therefore also counted without it."], "members": [{"member": "Cl", "note": "It lies at whichever site of one amorphous patch its own search chose, so a difference from another member can be that of their sites.", "r²SCAN+rVV10": -0.57, "HSE06-D3(BJ)": -0.58, "rev-vdW-DF2": -0.41, "RPBE": 0.23, "ωB97M-V": -0.64}, {"member": "NEtMe", "note": "Its own record lists a doubt. Its largest rise ends at a product far above its lowest. It lies at whichever site of one amorphous patch its own search chose, so a difference from another member can be that of their sites.", "r²SCAN+rVV10": -2.06, "HSE06-D3(BJ)": -2.18, "rev-vdW-DF2": -1.96, "RPBE": -1.17, "ωB97M-V": -2.05}], "agreement": {"margin": 0.03, "all methods but RPBE": {"on_each_member's_sign": {"agree": 2, "disagree": 0}, "on_each_pair's_order": {"agree": 1, "disagree": 0}}, "all methods": {"on_each_member's_sign": {"agree": 1, "disagree": 1}, "on_each_pair's_order": {"agree": 1, "disagree": 0}}, "HSE06-D3(BJ) against r²SCAN+rVV10": {"on_each_member's_sign": {"agree": 2, "disagree": 0}, "on_each_pair's_order": {"agree": 1, "disagree": 0}, "mean_difference": -0.065, "mean_absolute_difference_as_percent_of_the_mean_size": 4.9, "mean_absolute_difference_in_changes_between_members_as_percent_of_their_mean_size": 7.4}, "rev-vdW-DF2 against r²SCAN+rVV10": {"on_each_member's_sign": {"agree": 2, "disagree": 0}, "on_each_pair's_order": {"agree": 1, "disagree": 0}, "mean_difference": 0.13, "mean_absolute_difference_as_percent_of_the_mean_size": 9.9, "mean_absolute_difference_in_changes_between_members_as_percent_of_their_mean_size": 4.0}, "ωB97M-V against r²SCAN+rVV10": {"on_each_member's_sign": {"agree": 2, "disagree": 0}, "on_each_pair's_order": {"agree": 1, "disagree": 0}, "mean_difference": -0.03, "mean_absolute_difference_as_percent_of_the_mean_size": 3.0, "mean_absolute_difference_in_changes_between_members_as_percent_of_their_mean_size": 5.4}, "RPBE against r²SCAN+rVV10": {"on_each_member's_sign": {"agree": 1, "disagree": 1}, "on_each_pair's_order": {"agree": 1, "disagree": 0}, "mean_difference": 0.845, "mean_absolute_difference_as_percent_of_the_mean_size": 64.3, "mean_absolute_difference_in_changes_between_members_as_percent_of_their_mean_size": 6.0}}}]}